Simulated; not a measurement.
{"formula": "C22H12MnO8", "space_group": "P-1", "property": "phonon spectrum", "method": {"name": "harmonic phonons by finite displacements in r²SCAN+rVV10", "program": "The DFT code for the forces and phonopy 4.13 for the interpolation, with our own scripts for the force constants and sums", "known_error": "In our tests of r²SCAN on magnetic insulators, mostly with a U, the highest optical frequency at Γ, without any longitudinal shift, was typically 1% from the measured one and at worst 35% (17 crystals), and the entropy, which lacks the spins' part, up to 22% too low (4)."}, "notes": ["The force constants are from frozen waves at 8 distinct wavevectors, on a superlattice that is at least 9 Å across.", "The LO–TO splitting is from Born charges and ε∞ found by perturbation theory with PBEsol+U, on the crystal as relaxed in PBEsol+U, with a U of 3.9 eV on Mn, so the longitudinal modes and the highest frequency are less sure than the rest.", "The optical frequencies at Γ are without the shift of the longitudinal modes.", "The sums over the modes are given whether or not the crystal survives to each temperature, and leave out anharmonicity, thermal expansion and the spins' part.", "An instability between the calculated wavevectors could be missed, as could a weak one to a uniform strain.", "The Debye temperature is that of a Debye spectrum with the same mean frequency, and can lie far from the usual one, which rests on the sound waves.", "Wavevectors q are in the reciprocal axes of the conventional cell.", "The remaining notes are on the crystal's structure and ground state.", "Without a U, the gap in r²SCAN+rVV10 of a compound with moments on an open d shell can be several times too narrow.", "r²SCAN+rVV10 can choose the wrong magnetic order, or give one to a crystal that really has none."], "caution": "Some of these results are doubtful; see the notes after them.", "structure": {"cell": {"a": 4.599, "b": 9.6, "c": 9.86, "alpha": 76.11, "beta": 80.51, "gamma": 79.32}, "sites": [["Mn", "1a", 0, 0, 0], ["H", "2i", 0.0697, 0.8255, 0.7488], ["H", "2i", 0.1698, 0.6371, 0.3081], ["H", "2i", 0.2987, 0.5943, 0.8848], ["H", "2i", 0.319, 0.2012, 0.6223], ["H", "2i", 0.4038, 0.4039, 0.4457], ["H", "2i", 0.4856, 0.2357, 1.0117], ["C", "2i", 0.0105, 0.7254, 0.7373], ["C", "2i", 0.0749, 0.4643, 0.7983], ["C", "2i", 0.1183, 0.5347, 0.2975], ["C", "2i", 0.1432, 0.5952, 0.813], ["C", "2i", 0.1985, 0.3259, 0.8856], ["C", "2i", 0.1925, 0.2718, 0.355], ["C", "2i", 0.2475, 0.4042, 0.3744], ["C", "2i", 0.3493, 0.1328, 0.4278], ["C", "2i", 0.4042, 0.1144, 0.5667], ["C", "2i", 0.4269, 0.0273, 0.2086], ["C", "2i", 0.4496, 0.0151, 0.3614], ["O", "2i", 0.1009, 0.2119, 0.8951], ["O", "2i", 0.2387, 0.9661, 0.1776], ["O", "2i", 0.3882, 0.9015, 0.8801], ["O", "2i", 0.4171, 0.3337, 0.9519]], "relaxed_in": "r²SCAN+rVV10", "starting_structure": "a measured one from the Crystallography Open Database"}, "values": {"has_imaginary_modes": null, "highest_frequency_cm-1": 3206, "optical_frequencies_at_gamma_cm-1": [68, 87, 96, 104, 109, 113, 123, 126, 134, 134, 155, 165, 167, 175, 185, 187, 189, 195, 206, 214, 229, 257, 273, 293, 299, 306, 331, 351, 358, 373, 378, 430, 432, 442, 451, 458, 508, 535, 551, 558, 572, 576, 598, 645, 646, 658, 693, 698, 716, 724, 736, 762, 773, 784, 794, 801, 812, 822, 833, 839, 868, 870, 895, 899, 913, 919, 928, 974, 981, 994, 994, 1024, 1025, 1030, 1035, 1058, 1119, 1133, 1136, 1160, 1163, 1164, 1203, 1206, 1264, 1282, 1286, 1294, 1307, 1311, 1330, 1335, 1349, 1366, 1376, 1399, 1415, 1431, 1442, 1464, 1467, 1502, 1533, 1537, 1544, 1557, 1578, 1587, 1587, 1623, 1632, 1637, 1647, 1665, 2915, 2921, 3156, 3156, 3164, 3165, 3170, 3171, 3192, 3192, 3205, 3206], "highest_longitudinal_frequency_at_gamma_cm-1": 3206, "frequencies_at_zone_boundary_cm-1": {"q = (0, 0, 1/2)": [28, 60, 62, 74, 90, 101, 102, 108, 122, 124, 125, 135, 139, 142, 161, 169, 169, 178, 189, 199, 200, 214, 223, 236, 244, 264, 276, 297, 309, 315, 350, 359, 375, 380, 431, 432, 451, 457, 463, 512, 535, 548, 558, 572, 577, 602, 646, 646, 660, 692, 695, 714, 723, 739, 756, 771, 789, 796, 799, 815, 822, 834, 839, 869, 870, 897, 899, 914, 919, 928, 972, 988, 994, 995, 1024, 1026, 1030, 1036, 1058, 1120, 1135, 1135, 1158, 1163, 1165, 1202, 1209, 1264, 1283, 1285, 1308, 1310, 1311, 1328, 1340, 1358, 1366, 1376, 1405, 1418, 1427, 1445, 1466, 1467, 1502, 1533, 1537, 1545, 1555, 1579, 1586, 1589, 1623, 1634, 1637, 1648, 1664, 2918, 2940, 3156, 3156, 3164, 3165, 3170, 3171, 3192, 3192, 3205, 3205], "q = (0, 1/2, 0)": [28, 47, 56, 77, 80, 83, 102, 103, 117, 120, 127, 134, 136, 160, 162, 166, 169, 175, 193, 206, 209, 219, 230, 234, 236, 253, 274, 302, 302, 326, 347, 361, 382, 384, 429, 433, 446, 456, 465, 509, 532, 547, 556, 573, 575, 600, 645, 646, 661, 693, 696, 713, 723, 739, 762, 772, 788, 796, 797, 815, 820, 835, 836, 868, 870, 896, 899, 915, 917, 928, 977, 977, 995, 995, 1024, 1025, 1031, 1034, 1059, 1120, 1134, 1135, 1160, 1162, 1164, 1203, 1207, 1263, 1284, 1285, 1303, 1308, 1310, 1326, 1340, 1355, 1364, 1373, 1400, 1417, 1427, 1443, 1465, 1466, 1503, 1531, 1538, 1545, 1559, 1580, 1588, 1589, 1622, 1632, 1639, 1660, 1671, 2926, 2930, 3156, 3156, 3164, 3165, 3170, 3172, 3192, 3192, 3205, 3206], "q = (0, 1/2, 1/2)": [50, 51, 66, 68, 89, 90, 96, 100, 118, 119, 127, 129, 136, 146, 163, 165, 166, 181, 185, 190, 207, 211, 229, 242, 247, 270, 286, 302, 307, 335, 352, 360, 362, 380, 429, 433, 446, 457, 460, 508, 533, 548, 555, 573, 580, 601, 644, 646, 658, 690, 700, 716, 725, 736, 762, 775, 784, 793, 800, 817, 820, 836, 839, 867, 870, 895, 899, 915, 918, 927, 977, 980, 994, 995, 1024, 1025, 1032, 1034, 1060, 1119, 1134, 1136, 1162, 1163, 1163, 1201, 1209, 1264, 1282, 1287, 1295, 1310, 1311, 1328, 1336, 1352, 1364, 1381, 1400, 1417, 1429, 1442, 1464, 1466, 1501, 1532, 1537, 1545, 1558, 1580, 1588, 1590, 1622, 1634, 1639, 1662, 1663, 2917, 2923, 3156, 3156, 3164, 3165, 3170, 3172, 3192, 3192, 3205, 3206], "q = (1/2, 1/2, 1/2)": [57, 74, 76, 80, 88, 92, 99, 112, 119, 124, 129, 132, 141, 147, 147, 158, 165, 178, 182, 198, 202, 226, 228, 228, 233, 251, 273, 298, 302, 326, 338, 359, 373, 378, 434, 438, 453, 461, 461, 509, 527, 546, 557, 571, 578, 600, 644, 646, 660, 691, 693, 711, 722, 740, 755, 773, 788, 798, 800, 817, 819, 835, 837, 863, 873, 894, 895, 913, 919, 928, 972, 979, 994, 994, 1022, 1023, 1032, 1034, 1058, 1119, 1133, 1136, 1160, 1164, 1166, 1203, 1207, 1263, 1283, 1296, 1298, 1308, 1311, 1327, 1338, 1353, 1362, 1369, 1399, 1421, 1430, 1441, 1464, 1472, 1503, 1533, 1539, 1545, 1578, 1584, 1587, 1601, 1623, 1634, 1637, 1663, 1699, 2907, 2915, 3155, 3157, 3164, 3165, 3170, 3172, 3192, 3192, 3205, 3205], "q = (1/2, 1/2, 0)": [58, 69, 71, 83, 92, 102, 104, 106, 109, 120, 132, 136, 136, 147, 148, 155, 157, 169, 177, 181, 186, 218, 221, 242, 245, 283, 286, 296, 296, 330, 353, 355, 375, 379, 434, 437, 447, 448, 460, 505, 530, 549, 558, 572, 576, 598, 645, 646, 658, 692, 697, 713, 723, 736, 763, 775, 783, 796, 801, 813, 820, 833, 839, 862, 875, 894, 894, 913, 919, 929, 974, 977, 994, 994, 1022, 1023, 1032, 1034, 1058, 1118, 1134, 1134, 1163, 1164, 1164, 1204, 1206, 1264, 1283, 1295, 1298, 1307, 1310, 1326, 1339, 1349, 1362, 1372, 1398, 1420, 1430, 1442, 1465, 1472, 1503, 1533, 1538, 1544, 1580, 1583, 1588, 1598, 1623, 1634, 1639, 1664, 1699, 2909, 2910, 3155, 3157, 3164, 3165, 3170, 3172, 3192, 3192, 3205, 3205], "q = (1/2, 0, 1/2)": [58, 62, 74, 76, 92, 96, 103, 107, 109, 124, 129, 138, 142, 143, 151, 153, 165, 170, 180, 192, 200, 210, 213, 234, 257, 278, 286, 292, 297, 335, 345, 357, 369, 370, 435, 436, 451, 453, 458, 509, 529, 550, 554, 572, 578, 598, 644, 646, 658, 689, 697, 714, 723, 738, 758, 776, 783, 795, 801, 815, 820, 834, 842, 864, 872, 894, 894, 916, 918, 926, 972, 979, 994, 995, 1022, 1023, 1031, 1036, 1058, 1118, 1134, 1134, 1162, 1164, 1165, 1203, 1207, 1263, 1283, 1296, 1297, 1307, 1310, 1327, 1338, 1350, 1361, 1373, 1400, 1421, 1431, 1440, 1465, 1472, 1503, 1534, 1538, 1544, 1576, 1588, 1591, 1594, 1622, 1632, 1639, 1667, 1698, 2908, 2911, 3155, 3157, 3164, 3165, 3170, 3172, 3192, 3192, 3205, 3206], "q = (1/2, 0, 0)": [60, 71, 74, 92, 92, 100, 113, 114, 116, 120, 126, 131, 139, 151, 157, 159, 164, 167, 173, 185, 192, 224, 230, 232, 246, 259, 260, 288, 305, 316, 357, 367, 373, 378, 436, 436, 452, 458, 461, 509, 529, 542, 558, 573, 575, 599, 643, 645, 660, 693, 695, 712, 722, 741, 758, 774, 787, 797, 800, 812, 822, 835, 836, 864, 873, 894, 895, 915, 918, 928, 974, 978, 994, 994, 1022, 1023, 1032, 1035, 1058, 1119, 1133, 1135, 1161, 1164, 1165, 1203, 1206, 1262, 1283, 1295, 1297, 1307, 1311, 1328, 1338, 1353, 1361, 1370, 1397, 1421, 1431, 1439, 1464, 1473, 1504, 1535, 1537, 1545, 1578, 1587, 1592, 1593, 1622, 1634, 1639, 1667, 1696, 2910, 2912, 3155, 3157, 3164, 3165, 3170, 3172, 3192, 3192, 3205, 3205]}, "dispersion_cm-1": {"(ζ, 0, 0)": {"ζ = 0": [0, 0, 0, 68, 87, 96, 105, 109, 113, 123, 126, 134, 134, 155, 165, 171, 180, "…", 3171, 3192, 3192, 3205, 3205], "ζ = 1/4*": [43, 54, 70, 75, 80, 92, 102, 114, 118, 123, 125, 131, 143, 153, 156, "…", 3170, 3172, 3192, 3192, 3205, 3205], "ζ = 1/2": [60, 71, 74, 92, 92, 100, 113, 114, 115, 120, 126, 131, 139, 151, 157, "…", 3170, 3172, 3192, 3192, 3205, 3205]}, "(0, ζ, 0)": {"ζ = 0": [0, 0, 0, 68, 87, 96, 104, 109, 113, 123, 126, 134, 134, 156, 165, 169, 175, "…", 3170, 3171, 3192, 3192, 3205, 3205], "ζ = 1/4*": [14, 29, 66, 71, 83, 86, 103, 111, 117, 119, 127, 130, 140, 149, 160, "…", 3171, 3192, 3192, 3205, 3205], "ζ = 1/2": [28, 47, 56, 77, 80, 83, 103, 103, 117, 120, 127, 134, 136, 160, 162, "…", 3172, 3192, 3192, 3205, 3205]}, "(0, 0, ζ)": {"ζ = 0": [0, 0, 0, 68, 87, 96, 104, 109, 113, 123, 126, 134, 134, 155, 165, 167, 175, "…", 3171, 3192, 3192, 3205, 3205], "ζ = 1/4*": [18, 36, 63, 70, 86, 98, 103, 108, 116, 121, 124, 134, 139, 154, 158, "…", 3171, 3192, 3192, 3205, 3205], "ζ = 1/2": [28, 60, 62, 74, 91, 101, 102, 108, 122, 124, 125, 135, 139, 142, 161, "…", 3170, 3171, 3192, 3192, 3205, 3205]}}, "density_of_states": {"bin_width_cm-1": 200, "percent_of_modes": [16, 11, 9, 10, 12, 9, 11, 10, 4, 0, 0, 0, 0, 0, 2, 6, 2]}, "mean_frequency_cm-1": 1019, "mean_frequency_by_element_cm-1": {"Mn": 181, "H": 1666, "C": 894, "O": 498}, "debye_temperature_of_the_mean_frequency_K": 1955, "widest_gap_cm-1": 1208, "branch_groups": [{"branches": 34, "range_cm-1": [0, 385], "kinetic_energy_percent": {"C": 45, "O": 42}}, {"branches": 5, "range_cm-1": [429, 466], "kinetic_energy_percent": {"C": 65, "O": 19, "H": 16}}, {"branches": 1, "range_cm-1": [505, 512], "kinetic_energy_percent": {"C": 60, "O": 33}}, {"branches": 1, "range_cm-1": [527, 535], "kinetic_energy_percent": {"C": 56, "O": 35}}, {"branches": 2, "range_cm-1": [542, 560], "kinetic_energy_percent": {"C": 57, "O": 29, "H": 14}}, {"branches": 2, "range_cm-1": [571, 580], "kinetic_energy_percent": {"C": 59, "O": 26, "H": 15}}, {"branches": 1, "range_cm-1": [597, 602], "kinetic_energy_percent": {"C": 72, "O": 23}}, {"branches": 2, "range_cm-1": [643, 647], "kinetic_energy_percent": {"C": 91}}, {"branches": 1, "range_cm-1": [658, 661], "kinetic_energy_percent": {"C": 70, "O": 22}}, {"branches": 2, "range_cm-1": [689, 700], "kinetic_energy_percent": {"C": 70, "O": 24}}, {"branches": 2, "range_cm-1": [711, 725], "kinetic_energy_percent": {"C": 76, "H": 13, "O": 10}}, {"branches": 1, "range_cm-1": [735, 741], "kinetic_energy_percent": {"C": 73, "H": 18}}, {"branches": 1, "range_cm-1": [755, 763], "kinetic_energy_percent": {"C": 55, "O": 38}}, {"branches": 1, "range_cm-1": [771, 776], "kinetic_energy_percent": {"C": 74, "H": 21}}, {"branches": 3, "range_cm-1": [783, 801], "kinetic_energy_percent": {"C": 81, "H": 11}}, {"branches": 2, "range_cm-1": [811, 823], "kinetic_energy_percent": {"C": 55, "O": 36}}, {"branches": 2, "range_cm-1": [832, 842], "kinetic_energy_percent": {"C": 70, "O": 21}}, {"branches": 2, "range_cm-1": [862, 875], "kinetic_energy_percent": {"H": 68, "C": 31}}, {"branches": 2, "range_cm-1": [893, 903], "kinetic_energy_percent": {"H": 67, "C": 32}}, {"branches": 2, "range_cm-1": [912, 920], "kinetic_energy_percent": {"H": 59, "C": 40}}, {"branches": 1, "range_cm-1": [926, 929], "kinetic_energy_percent": {"C": 74, "O": 15, "H": 11}}, {"branches": 4, "range_cm-1": [972, 995], "kinetic_energy_percent": {"H": 81, "C": 15}}, {"branches": 4, "range_cm-1": [1022, 1036], "kinetic_energy_percent": {"H": 51, "C": 48}}, {"branches": 1, "range_cm-1": [1058, 1060], "kinetic_energy_percent": {"C": 74, "H": 24}}, {"branches": 1, "range_cm-1": [1118, 1120], "kinetic_energy_percent": {"C": 78, "O": 17}}, {"branches": 2, "range_cm-1": [1133, 1136], "kinetic_energy_percent": {"H": 73, "C": 27}}, {"branches": 3, "range_cm-1": [1158, 1166], "kinetic_energy_percent": {"C": 52, "H": 30, "O": 18}}, {"branches": 2, "range_cm-1": [1201, 1209], "kinetic_energy_percent": {"H": 76, "C": 18}}, {"branches": 1, "range_cm-1": [1262, 1264], "kinetic_energy_percent": {"C": 74, "H": 25}}, {"branches": 7, "range_cm-1": [1281, 1340], "kinetic_energy_percent": {"C": 47, "H": 46}}, {"branches": 3, "range_cm-1": [1349, 1383], "kinetic_energy_percent": {"C": 86}}, {"branches": 1, "range_cm-1": [1395, 1405], "kinetic_energy_percent": {"C": 71, "O": 25}}, {"branches": 2, "range_cm-1": [1415, 1432], "kinetic_energy_percent": {"C": 77, "H": 18}}, {"branches": 1, "range_cm-1": [1439, 1445], "kinetic_energy_percent": {"C": 76, "H": 22}}, {"branches": 2, "range_cm-1": [1463, 1473], "kinetic_energy_percent": {"C": 47, "H": 43}}, {"branches": 1, "range_cm-1": [1501, 1504], "kinetic_energy_percent": {"C": 71, "H": 28}}, {"branches": 3, "range_cm-1": [1531, 1545], "kinetic_energy_percent": {"C": 77, "H": 22}}, {"branches": 4, "range_cm-1": [1555, 1601], "kinetic_energy_percent": {"C": 80, "O": 16}}, {"branches": 1, "range_cm-1": [1622, 1623], "kinetic_energy_percent": {"C": 91}}, {"branches": 2, "range_cm-1": [1632, 1639], "kinetic_energy_percent": {"C": 90}}, {"branches": 2, "range_cm-1": [1647, 1699], "kinetic_energy_percent": {"C": 68, "O": 27}}, {"branches": 2, "range_cm-1": [2907, 2965], "kinetic_energy_percent": {"H": 93}}, {"branches": 2, "range_cm-1": [3155, 3157], "kinetic_energy_percent": {"H": 92}}, {"branches": 4, "range_cm-1": [3163, 3172], "kinetic_energy_percent": {"H": 92}}, {"branches": 2, "range_cm-1": [3192, 3192], "kinetic_energy_percent": {"H": 92}}, {"branches": 2, "range_cm-1": [3205, 3206], "kinetic_energy_percent": {"H": 92}}], "zero_point_energy_meV_per_atom": 189.6, "vibrational_free_energy_meV_per_atom": {"50 K": 189, "100 K": 189, "200 K": 184, "298 K": 175, "600 K": 130, "1000 K": 32}, "vibrational_entropy_J_per_K_mol_atoms": {"50 K": 0.9, "100 K": 2.8, "200 K": 6.4, "298 K": 9.8, "600 K": 18.9, "1000 K": 28.2}, "isochoric_heat_capacity_J_per_K_mol_atoms": {"50 K": 1.7, "100 K": 3.9, "200 K": 7.0, "298 K": 9.8, "600 K": 16.2, "1000 K": 20.2}, "isochoric_specific_heat_at_298_K_J_per_g_K": 0.919, "mean_on_site_force_constant_N_per_m": {"Mn": 131, "H": 226, "C": 792, "O": 448}, "rms_displacement_along_one_axis_at_298_K_Å": null, "rms_displacement_along_one_axis_at_0_K_Å": null, "rms_displacement_by_axis_at_298_K_Å": null}, "ground_state": {"method": "r²SCAN+rVV10", "program": "dft", "energy_above_hull_meV_per_atom": 188, "magnetic_order": "antiferromagnetic"}, "notes_on_the_results": {"notes": ["No mode is imaginary at the wavevectors that were calculated. Between them the interpolation dips to 9i cm⁻¹ in a few modes, which is probably its own error.", "The zone's boundary is listed only where a wave doubles the cell. The softest mode there has 47% of its kinetic energy on C, 38% on O and 13% on Mn, and moves the atoms mostly along a.", "The displacements are unsettled and may be far off, and the sums at 50 to 200 K are less sure than the rest, since they rest on the longest waves, which the interpolation makes too soft.", "A mode at Γ or on the zone's boundary is too soft, beside the calculation's noise, to be sure of its frequency or that it's real.", "The forces are those of its calculated antiferromagnetic order at 0 K.", "The dispersion's lines are in the reciprocal axes of the conventional cell, and run from Γ up to the wave that doubles the primitive cell. A point with * is interpolated, which is least sure for the lowest branches, and can make a real mode imaginary. At ζ = 0 the longitudinal modes have their shift for that direction. On a superlattice under 10 Å across, a low mode with * can be off by half or more, as one was in our test of HfVGe. Here the interpolation may well make the lowest modes too soft. Only the lowest and the highest modes are listed, and … stands for the rest.", "The remaining notes are on the crystal's structure and ground state.", "Its volume ends 9% smaller than in the measured structure from which it began."]}, "run_times": {"this_property": ["r²SCAN+rVV10 single point, 595 runs (spin-polarised): from 33 s (86 atoms, 32 k-points) to 5.2 min (172 atoms, 16 k-points) on 16 vCPUs, summing to 19 h.", "PBEsol+U single point, 2 runs (86 atoms, spin-polarised): 18 s (18 k-points) and 31 s (48 k-points) on 16 vCPUs (Intel Xeon).", "PBEsol+U relaxation (86 atoms, 18 k-points, spin-polarised, 13 steps): 57 s on 16 vCPUs (Intel Xeon).", "PBEsol+U single point with band energies, 3 runs (86 atoms, 48 k-points, spin-polarised): from 37 s (bands at 15 k-points) to 2.4 min (bands at 70 k-points) on 16 vCPUs (Intel Xeon), summing to 4.0 min.", "PBEsol+U DFPT permittivity and Born charges with their ground state (86 atoms, 18 k-points, further k-points of its own for the field's response, spin-polarised): 4.5 min on 16 vCPUs (Intel Xeon).", "phonopy, phonon spectrum and thermal properties from given force constants (43 atoms): 29 s on 4 vCPUs (AMD EPYC).", "phonopy, phonon density of states from given force constants (43 atoms): 9 s on 4 vCPUs (AMD EPYC).", "phonopy, phonon dispersion from given force constants (43 atoms): 3 s on 4 vCPUs (AMD EPYC).", "Together these used 309 vCPU-hours."]}}